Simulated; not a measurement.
{"formula": "LiAlSi4O10", "space_group": "P2/c", "property": "electronic permittivity and Born charges", "method": {"name": "HSE06 perturbation theory, with the ions held, on the structure from r²SCAN", "program": "dft", "known_error": "In our tests of HSE06 on 19 crystals without moments, the electronic permittivity was typically 2% from the measured one, and at worst 35% too low."}, "notes": ["The indices and the reflectance, at normal incidence, hold well below the gap and above the vibrations, and the polarisability is by Clausius and Mossotti's relation. A single permittivity is a mean over directions, and the single index and the reflectance follow from the mean electronic permittivity. The principal indices are listed lowest first, and the birefringence is their spread.", "Tensors have x along a and y in the plane of a and b, and a Born tensor is that of the atom at its site's listed position, with a row for each direction of the field. An element's sites are numbered in the structure's order.", "The structure's stability wasn't tested in HSE06.", "The remaining notes are on the crystal's structure and ground state.", "The gap in r²SCAN is typically 20 to 30% too narrow, by our tests."], "structure": {"cell": {"a": 7.656, "b": 5.138, "c": 11.794, "beta": 113.05}, "sites": [["Li", "2e", 0, 0.2558, 0.25], ["Al", "2e", 0, 0.7561, 0.25], ["Si", "4g", 0.2891, 0.4836, 0.4981], ["Si", "4g", 0.2891, 0.0135, 0.1477], ["O", "2b", 0.5, 0.5, 0], ["O", "2f", 0.5, 0.9669, 0.25], ["O", "4g", 0.1333, 0.4657, 0.8616], ["O", "4g", 0.1348, 0.0219, 0.7075], ["O", "4g", 0.2522, 0.1927, 0.5368], ["O", "4g", 0.2688, 0.3077, 0.095]], "relaxed_in": "r²SCAN", "starting_structure": "a measured one from the Crystallography Open Database"}, "values": {"electronic_permittivity": 2.23, "refractive_index": 1.49, "principal_refractive_indices": [1.488, 1.493, 1.5], "birefringence": 0.012, "reflectance_below_the_gap": 0.039, "electronic_polarisability_Å3_per_formula_unit": 14.8, "electronic_permittivity_tensor": [[2.23, 0, 0.01], [0, 2.25, 0], [0.01, 0, 2.22]], "born_charges_e": [{"site": "Li", "mean": 1.03, "tensor": [[0.94, 0, -0.02], [0, 1.14, 0], [-0.02, 0, 0.99]]}, {"site": "Al", "mean": 2.71, "tensor": [[2.7, 0, 0], [0, 2.67, 0], [-0.02, 0, 2.74]]}, {"site": "Si1", "mean": 3.36, "tensor": [[3.42, 0.06, 0.09], [-0.13, 3.41, 0.09], [-0.06, -0.18, 3.24]]}, {"site": "Si2", "mean": 3.34, "tensor": [[3.33, 0.03, 0], [0.08, 3.41, 0.13], [0.16, -0.22, 3.28]]}, {"site": "O1", "mean": -1.75, "tensor": [[-3.13, 0.09, -0.05], [-0.02, -1.07, 0.02], [0.07, -0.04, -1.05]]}, {"site": "O2", "mean": -1.73, "tensor": [[-2.04, 0, -0.95], [0, -1.09, 0], [-1.06, 0, -2.06]]}, {"site": "O3", "mean": -1.7, "tensor": [[-1.32, -0.15, -0.49], [-0.14, -1.48, -0.3], [-0.44, -0.39, -2.3]]}, {"site": "O4", "mean": -1.7, "tensor": [[-2.29, 0.34, 0.5], [0.28, -1.46, -0.1], [0.46, -0.15, -1.33]]}, {"site": "O5", "mean": -1.71, "tensor": [[-1.18, -0.36, 0.18], [-0.33, -2.33, 0.74], [0.18, 0.74, -1.62]]}, {"site": "O6", "mean": -1.72, "tensor": [[-1.21, -0.3, 0.23], [-0.33, -2.38, 0.79], [0.22, 0.79, -1.58]]}]}, "measured": ["Measured: refractive index 1.51 (petalite, at 589 nm, single value).", "Measured: refractive index 1.51 (petalite, at 589 nm, birefringent).", "Measured on LiAlSi4O10 (petalite): size of the birefringence 0.012 (at 589 nm).", "Measured on LiAlSi4O10 (petalite): size of the birefringence 0.014 (at 589 nm)."], "ground_state": {"method": "r²SCAN", "program": "dft", "energy_above_hull_meV_per_atom": 4, "magnetic_order": "none"}, "run_times": {"this_property": ["HSE06 single point (32 atoms, 9 k-points): 13 s on 16 vCPUs (Intel Xeon).", "HSE06 DFPT permittivity and Born charges with their ground state (32 atoms, 9 k-points, further k-points of its own for the field's response): 94 s on 16 vCPUs (Intel Xeon).", "Together these used 29 vCPU-minutes."]}}